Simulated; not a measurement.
{"formula": "C21H18O", "space_group": "P-1", "property": "electric field gradients and quadrupole couplings", "method": {"name": "r²SCAN+rVV10", "program": "dft", "known_error": "In our tests on 74 crystals, 83 quadrupole couplings of various elements lay typically 10% from the measured ones, and within 25% four times in five, though small ones can be far off."}, "notes": ["The gradients are for atoms at rest. Vzz is the tensor's principal value of largest size. A coupling is the size of eQVzz/h, for the isotope's tabulated quadrupole moment Q (Stone, IAEA, INDC(NDS)-0833, 2021). A site's number counts its element's sites in the structure's order.", "Our tests had no ²H. Where water or a CH₃, NH₃ or NH₄ group turns, a measured coupling is an average, and can be far smaller.", "The remaining notes are on the crystal's structure and ground state.", "In a crystal of molecules, the gap in r²SCAN+rVV10 was typically 35 to 45% narrower than by G₀W₀ in our tests."], "caution": "Some of these results are doubtful; see the notes after them.", "structure": {"cell": {"a": 5.678, "b": 8.864, "c": 15.433, "alpha": 94.52, "beta": 99.99, "gamma": 106.72}, "sites": [["C", "2i", 0.0122, 0.1195, 0.2856], ["C", "2i", 0.0095, 0.1627, 0.6213], ["C", "2i", 0.0167, 0.2947, 0.5778], ["C", "2i", 0.0539, 0.2879, 0.2651], ["C", "2i", 0.0581, -0.002, 0.7993], ["C", "2i", 0.0705, 0.8931, 0.0745], ["C", "2i", 0.094, 0.5096, 0.8015], ["C", "2i", 0.1253, 0.9996, 0.1514], ["C", "2i", 0.1489, 0.596, 0.2195], ["C", "2i", 0.141, 0.6628, 0.7796], ["C", "2i", 0.1688, 0.2164, 0.9552], ["C", "2i", 0.1767, 0.0765, 0.6114], ["C", "2i", 0.1814, 0.9345, 0.6566], ["C", "2i", 0.1858, 0.3397, 0.5222], ["C", "2i", 0.2232, 0.3383, 0.0349], ["C", "2i", 0.2965, 0.3951, 0.2867], ["C", "2i", 0.299, 0.1031, 0.8304], ["C", "2i", 0.3443, 0.5482, 0.2637], ["C", "2i", 0.3528, 0.2111, 0.907], ["C", "2i", 0.3505, 0.1259, 0.5576], ["C", "2i", 0.3534, 0.2549, 0.5121], ["H", "2i", 0.1102, 0.6379, 0.4119], ["H", "2i", 0.1247, 0.8707, 0.3363], ["H", "2i", 0.1191, 0.2923, 0.0852], ["H", "2i", 0.192, 0.1137, 0.3222], ["H", "2i", 0.1828, 0.7146, 0.201], ["H", "2i", 0.1682, 0.442, 0.0161], ["H", "2i", 0.2156, 0.8947, 0.0368], ["H", "2i", 0.1876, 0.4406, 0.4866], ["H", "2i", 0.2464, 0.4713, 0.8352], ["H", "2i", 0.3128, 0.0827, 0.174], ["H", "2i", 0.3297, 0.7451, 0.7976], ["H", "2i", 0.4233, 0.3805, 0.0649], ["H", "2i", 0.4503, 0.3573, 0.32], ["H", "2i", 0.4469, 0.103, 0.7944], ["H", "2i", 0.483, 0.0608, 0.5524], ["H", "2i", 0.4859, 0.2886, 0.4689], ["H", "2i", 0.5345, 0.629, 0.2802], ["H", "2i", 0.459, 0.7061, 0.0712], ["O", "2i", 0.3395, 0.8683, 0.6495]], "relaxed_in": "r²SCAN+rVV10", "starting_structure": "a measured one from the Crystallography Open Database"}, "values": {"sites": {"C1": {"Vzz_1e21_V_per_m2": -0.85, "asymmetry": 0.34}, "C2": {"Vzz_1e21_V_per_m2": 3.3, "asymmetry": 0.11}, "C3": {"Vzz_1e21_V_per_m2": 3.02, "asymmetry": 0.06}, "C4": {"Vzz_1e21_V_per_m2": 2.54, "asymmetry": 0.61}, "C5": {"Vzz_1e21_V_per_m2": 2.27, "asymmetry": 0.82}, "C6": {"Vzz_1e21_V_per_m2": 2.77, "asymmetry": 0.16}, "C7": {"Vzz_1e21_V_per_m2": 3.0, "asymmetry": 0.13}, "C8": {"Vzz_1e21_V_per_m2": 2.64, "asymmetry": 0.22}, "C9": {"Vzz_1e21_V_per_m2": 2.9, "asymmetry": 0.15}, "C10": {"Vzz_1e21_V_per_m2": 2.81, "asymmetry": 0.16}, "C11": {"Vzz_1e21_V_per_m2": 2.98, "asymmetry": 0.27}, "C12": {"Vzz_1e21_V_per_m2": 2.31, "asymmetry": 0.48}, "C13": {"Vzz_1e21_V_per_m2": 5.0, "asymmetry": 0.1}, "C14": {"Vzz_1e21_V_per_m2": 3.38, "asymmetry": 0.13}, "C15": {"Vzz_1e21_V_per_m2": 0.65, "asymmetry": 0.83}, "C16": {"Vzz_1e21_V_per_m2": 2.85, "asymmetry": 0.16}, "C17": {"Vzz_1e21_V_per_m2": 2.67, "asymmetry": 0.19}, "C18": {"Vzz_1e21_V_per_m2": 3.09, "asymmetry": 0.09}, "C19": {"Vzz_1e21_V_per_m2": 2.66, "asymmetry": 0.21}, "C20": {"Vzz_1e21_V_per_m2": 3.5, "asymmetry": 0.07}, "C21": {"Vzz_1e21_V_per_m2": 3.03, "asymmetry": 0.07}, "H1": {"Vzz_1e21_V_per_m2": 2.87, "asymmetry": 0.07, "isotope": "2H", "quadrupole_coupling_size_MHz": 0.198, "highest_NQR_line_MHz": 0.152}, "H2": {"Vzz_1e21_V_per_m2": 2.87, "asymmetry": 0.06, "isotope": "2H", "quadrupole_coupling_size_MHz": 0.198, "highest_NQR_line_MHz": 0.152}, "H3": {"Vzz_1e21_V_per_m2": 2.78, "asymmetry": 0.03, "isotope": "2H", "quadrupole_coupling_size_MHz": 0.192, "highest_NQR_line_MHz": 0.145}, "H4": {"Vzz_1e21_V_per_m2": 2.59, "asymmetry": 0.03, "isotope": "2H", "quadrupole_coupling_size_MHz": 0.179, "highest_NQR_line_MHz": 0.136}, "H5": {"Vzz_1e21_V_per_m2": 2.88, "asymmetry": 0.06, "isotope": "2H", "quadrupole_coupling_size_MHz": 0.199, "highest_NQR_line_MHz": 0.152}, "H6": {"Vzz_1e21_V_per_m2": 2.78, "asymmetry": 0.02, "isotope": "2H", "quadrupole_coupling_size_MHz": 0.192, "highest_NQR_line_MHz": 0.145}, "H7": {"Vzz_1e21_V_per_m2": 2.86, "asymmetry": 0.06, "isotope": "2H", "quadrupole_coupling_size_MHz": 0.197, "highest_NQR_line_MHz": 0.151}, "H8": {"Vzz_1e21_V_per_m2": 2.9, "asymmetry": 0.05, "isotope": "2H", "quadrupole_coupling_size_MHz": 0.2, "highest_NQR_line_MHz": 0.153}, "H9": {"Vzz_1e21_V_per_m2": 2.89, "asymmetry": 0.06, "isotope": "2H", "quadrupole_coupling_size_MHz": 0.2, "highest_NQR_line_MHz": 0.152}, "H10": {"Vzz_1e21_V_per_m2": 2.9, "asymmetry": 0.06, "isotope": "2H", "quadrupole_coupling_size_MHz": 0.2, "highest_NQR_line_MHz": 0.153}, "H11": {"Vzz_1e21_V_per_m2": 2.95, "asymmetry": 0.07, "isotope": "2H", "quadrupole_coupling_size_MHz": 0.204, "highest_NQR_line_MHz": 0.157}, "H12": {"Vzz_1e21_V_per_m2": 2.83, "asymmetry": 0.03, "isotope": "2H", "quadrupole_coupling_size_MHz": 0.196, "highest_NQR_line_MHz": 0.149}, "H13": {"Vzz_1e21_V_per_m2": 2.8, "asymmetry": 0.07, "isotope": "2H", "quadrupole_coupling_size_MHz": 0.194, "highest_NQR_line_MHz": 0.148}, "H14": {"Vzz_1e21_V_per_m2": 2.87, "asymmetry": 0.08, "isotope": "2H", "quadrupole_coupling_size_MHz": 0.198, "highest_NQR_line_MHz": 0.153}, "H15": {"Vzz_1e21_V_per_m2": 2.89, "asymmetry": 0.02, "isotope": "2H", "quadrupole_coupling_size_MHz": 0.2, "highest_NQR_line_MHz": 0.151}, "H16": {"Vzz_1e21_V_per_m2": 2.85, "asymmetry": 0.05, "isotope": "2H", "quadrupole_coupling_size_MHz": 0.197, "highest_NQR_line_MHz": 0.15}, "H17": {"Vzz_1e21_V_per_m2": 2.86, "asymmetry": 0.06, "isotope": "2H", "quadrupole_coupling_size_MHz": 0.198, "highest_NQR_line_MHz": 0.151}, "H18": {"Vzz_1e21_V_per_m2": 2.87, "asymmetry": 0.07, "isotope": "2H", "quadrupole_coupling_size_MHz": 0.198, "highest_NQR_line_MHz": 0.152}, "O": {"Vzz_1e21_V_per_m2": -18.0, "asymmetry": 0.29, "Vzz_axis": "at 90° to its shortest bond (to C)", "isotope": "17O", "quadrupole_coupling_size_MHz": 11.1, "highest_NQR_line_MHz": 3.29}}}, "ground_state": {"method": "r²SCAN+rVV10", "program": "dft", "energy_above_hull_meV_per_atom": 158, "magnetic_order": "none"}, "notes_on_the_results": {"notes": ["By Löwdin's projections, O's p orbital along the axis of Vzz holds 1.85 electrons, and the two across it 1.44 each on average. These counts move charge from anions to cations, so they compare only between sites with like neighbours, and to about 0.03 electron. In our tests such counts followed large changes of a gradient, but not always those of about 10%.", "Where the asymmetry is near 1, Vzz's sign and axis say little.", "The remaining notes are on the crystal's structure and ground state.", "Its volume ends 6% smaller than in the measured structure from which it began. The calculation leaves out thermal and zero-point expansion."]}, "run_times": {"this_property": ["r²SCAN+rVV10 single point with electric field gradients (80 atoms, 64 k-points): 47 s on 16 vCPUs (Intel Xeon).", "r²SCAN+rVV10 single point (80 atoms, 64 k-points): 62 s on 16 vCPUs (Intel Xeon).", "Together these used 29 vCPU-minutes."]}}